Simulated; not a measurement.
{"formula": "Y4Ir7Si6", "space_group": "Im-3m", "property": "electric field gradients and quadrupole couplings", "method": {"name": "r²SCAN", "program": "dft", "known_error": "These runs use's own PAW data, which differ from the ground state's."}, "notes": ["The gradients are for atoms at rest. Vzz is the tensor's principal value of largest size. A coupling is the size of eQVzz/h, for the isotope's tabulated quadrupole moment Q (Stone, IAEA, INDC(NDS)-0833, 2021). A site's number counts its element's sites in the structure's order.", "Spin–orbit coupling is left out, which can move the gradients at and beside Ir. In our tests it moved some heavy elements' by next to nothing, and Bi's in Bi₂Se₃ by over half."], "caution": "Some of these results are doubtful; see the notes after them.", "values": {"sites": {"Y": {"Vzz_1e21_V_per_m2": 14.6, "asymmetry": 0.0}, "Ir1": {"Vzz_1e21_V_per_m2": 0.0}, "Ir2": {"Vzz_1e21_V_per_m2": -2.58, "asymmetry": 0.0, "Vzz_axis": "along ⟨100⟩", "isotope": "191Ir", "quadrupole_coupling_size_MHz": 50.9, "highest_NQR_line_MHz": 25.5}, "Si": {"Vzz_1e21_V_per_m2": 1.23, "asymmetry": 0.0}}}, "structure": {"cell": {"a": 8.258}, "sites": [["Y", "8c", 0.25, 0.25, 0.25], ["Ir", "2a", 0, 0, 0], ["Ir", "12d", 0.25, 0, 0.5], ["Si", "12e", 0.3283, 0, 0]], "relaxed_in": "r²SCAN", "starting_structure": "a calculated one from the Alexandria database"}, "ground_state": {"method": "r²SCAN", "program": "dft", "energy_above_hull_meV_per_atom": 63, "magnetic_order": "none"}, "notes_on_the_results": {"notes": ["By Löwdin's projections in the DFT code, Ir2's d orbitals hold 8.08 electrons, and dxy + dx²−y² − (dxz + dyz)/2 − dz² is +0.18, with z along the axis of Vzz. These counts move charge from anions to cations, so they compare only between sites with like neighbours, and to about 0.03 electron. A positive imbalance makes Vzz more positive, but uneven p orbitals, which aren't counted, often outweigh it.", "The gradient at Ir2 is less sure than the known error says.", "At Y and Si, a coarser mesh of k-points may change the gradient by up to a quarter, or by 0.04 × 10²¹ V/m² where it is small."]}, "run_times": {"this_property": ["r²SCAN single point with electric field gradients (17 atoms, 9×9×9 k-mesh): 45 s on 4 vCPUs (Intel Xeon).", "r²SCAN single point with electric field gradients on a coarser k-mesh as a check (17 atoms, 7×7×7 k-mesh): 20 s on 4 vCPUs (Intel Xeon).", "r²SCAN single point (17 atoms, 7×7×7 k-mesh): 36 s on 4 vCPUs (Intel Xeon).", "Together these used 6.7 vCPU-minutes."]}}